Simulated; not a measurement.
{"material": "amorphous La₀.₈Ti₀.₂O₁.₆ on InGaAs₂", "family": "amorphous insulators on silicon, germanium and other cubic channels", "design": {"channel": "InGaAs2", "host": "La", "guest": "Ti", "share": 0.2, "nitrogen": 0}, "what": "one cell of amorphous La₀.₈Ti₀.₂O₁.₆", "formula": "La28Ti7O56", "method": "Quenched from the melt with the learned potential PET-MAD, which also gave the vibrations, and relaxed with its cell in r²SCAN (our DFT code). The gap with vibrations is from one snapshot, so its difference from the gap at rest is noisy. A gap is at Γ. It passes over one filled level for every 20 anions, and up to as many empty ones that are spread over fewer than ten atoms. The optical permittivity is from r²SCAN in VASP.", "check_against_measurements": {"summary": "This method failed its check, against internal photoemission from one group on 12 channels and photoemission from seven groups on silicon. Between channels, a change in the insulator's conduction edge over the channel's valence edge was 0.68 eV off (root mean square), where 0.5 was allowed and predicting no change gives 0.70. A change of insulator was 0.69 eV off for electrons, against 0.64, and 0.87 for holes, against 0.92. Without silica, both were about twice as far off as predicting no change. Against internal photoemission, the conduction edges of insulators other than silica lay 0.5 eV too low on silicon, on average, and 0.5 eV too high on germanium. Barriers for holes were 0.7 eV too high on average, and Al₂O₃'s and HfO₂'s on silicon 0.9 to 2.3 eV too high. Nine of the alloy channels weren't compared, SiGe among them. The channel's gap, which the barrier for electrons subtracts, is unchecked, as are the density, the permittivity and the bonds.", "properties": {}}, "caveats": ["By our own rule, a cell is partly crystallised if its cations' strongest Bragg peak is over half a perfect crystal's. Glassy ones have 0.15 to 0.4 of it, and some lie between.", "The hybrid's gaps of these glasses can miss those of real films by about 2 eV either way. Silica's is 9.9 eV against a measured 8.9 (Afanas'ev and Stesmans, 2000)."], "quench_ps": 14.1, "partly_crystallised": false, "density_g_cm3": 5.814, "optical_permittivity_zz": 4.254, "gap_ev": {"r2scan": 4.059, "hse06": 5.115, "dielectric_dependent_pbe0": 5.738, "dielectric_dependent_pbe0_with_vibrations": 5.519}, "cations": {"La": {"anions_around": 6.929, "median_bond_angstrom": 2.487}, "Ti": {"anions_around": 4.571, "median_bond_angstrom": 1.86}}, "largest_force_left_ev_angstrom": 0.049, "structure_from_learned_potential": {"lattice_angstrom": [[11.342, 0.0, 0.0], [0.0, 11.342, 0.0], [0.0, 0.0, 11.342]], "sites_fractional": [["La", 0.7425, 0.2759, 0.2591], ["O", 0.8194, 0.8175, 0.0901], ["Ti", 0.4485, 0.2945, 0.1412], ["La", 0.9532, 0.9814, 0.0752], ["O", 0.6575, 0.6432, 0.5573], ["La", 0.5993, 0.5216, 0.0029], ["La", 0.9425, 0.8131, 0.5526], ["La", 0.6135, 0.8792, 0.1196], ["O", 0.1542, 0.9116, 0.1705], ["La", 0.6916, 0.168, 0.9789], ["O", 0.4249, 0.7031, 0.3686], ["O", 0.9418, 0.558, 0.3213], ["La", 0.2638, 0.3024, 0.5288], ["Ti", 0.712, 0.0055, 0.3647], ["O", 0.7977, 0.5695, 0.0621], ["O", 0.9366, 0.3048, 0.3613], ["O", 0.4444, 0.2928, 0.6852], ["La", 0.9219, 0.4189, 0.009], ["O", 0.6976, 0.1917, 0.742], ["O", 0.4217, 0.4303, 0.8865], ["La", 0.7972, 0.6767, 0.2424], ["O", 0.3001, 0.6778, 0.9949], ["La", 0.8389, 0.4501, 0.4745], ["O", 0.1357, 0.178, 0.6247], ["O", 0.0613, 0.3641, 0.8725], ["Ti", 0.0898, 0.5092, 0.3119], ["Ti", 0.0867, 0.9221, 0.3265], ["O", 0.3705, 0.1151, 0.5254], ["La", 0.0852, 0.2257, 0.2077], ["La", 0.2589, 0.656, 0.5082], ["O", 0.0231, 0.8557, 0.9203], ["La", 0.1821, 0.7593, 0.8371], ["O", 0.6984, 0.482, 0.3278], ["La", 0.3073, 0.7683, 0.1942], ["O", 0.4156, 0.9419, 0.1447], ["O", 0.0585, 0.5996, 0.9065], ["Ti", 0.7658, 0.3433, 0.7449], ["La", 0.2938, 0.0509, 0.9993], ["O", 0.2653, 0.2159, 0.8532], ["La", 0.566, 0.1501, 0.5747], ["O", 0.6789, 0.4329, 0.6476], ["O", 0.8757, 0.2491, 0.1078], ["O", 0.3136, 0.1976, 0.1445], ["O", 0.4864, 0.2734, 0.2946], ["O", 0.6108, 0.6319, 0.8092], ["O", 0.6083, 0.3284, 0.1006], ["O", 0.8414, 0.5264, 0.7981], ["O", 0.9039, 0.3198, 0.6597], ["O", 0.3083, 0.9314, 0.8158], ["O", 0.8966, 0.6058, 0.5906], ["La", 0.0457, 0.1651, 0.8186], ["La", 0.5541, 0.8082, 0.4918], ["O", 0.7958, 0.9613, 0.501], ["La", 0.7754, 0.9847, 0.7506], ["O", 0.7111, 0.0604, 0.2031], ["O", 0.5571, 0.0107, 0.4069], ["O", 0.9838, 0.8034, 0.3429], ["O", 0.1906, 0.6298, 0.3014], ["O", 0.7994, 0.7722, 0.7318], ["O", 0.7317, 0.1696, 0.4338], ["O", 0.5714, 0.9538, 0.6592], ["La", 0.9524, 0.1403, 0.5009], ["O", 0.0647, 0.9714, 0.4856], ["O", 0.6291, 0.9467, 0.9229], ["O", 0.2442, 0.5456, 0.7169], ["O", 0.1031, 0.4335, 0.1612], ["O", 0.7428, 0.3545, 0.9064], ["O", 0.1347, 0.7799, 0.6321], ["O", 0.4754, 0.1884, 0.9634], ["O", 0.394, 0.4816, 0.4955], ["O", 0.9889, 0.0505, 0.2823], ["La", 0.4984, 0.5176, 0.3207], ["La", 0.3649, 0.0735, 0.3188], ["O", 0.5768, 0.667, 0.1458], ["O", 0.6912, 0.8426, 0.3207], ["O", 0.4003, 0.4468, 0.1362], ["La", 0.2278, 0.9858, 0.6018], ["La", 0.4949, 0.8392, 0.8033], ["La", 0.2341, 0.4879, 0.9827], ["Ti", 0.7451, 0.621, 0.6937], ["La", 0.0425, 0.4936, 0.7139], ["O", 0.1025, 0.1155, 0.0179], ["O", 0.2007, 0.197, 0.3689], ["O", 0.8642, 0.0818, 0.9121], ["O", 0.4171, 0.7318, 0.6372], ["La", 0.8807, 0.7122, 0.9245], ["O", 0.1246, 0.4685, 0.4679], ["O", 0.256, 0.8996, 0.3871], ["Ti", 0.4076, 0.2747, 0.8417], ["La", 0.4654, 0.5207, 0.6858], ["O", 0.9555, 0.0226, 0.6851]]}, "structure_after_r2scan": {"lattice_angstrom": [[11.197, -0.188, -0.055], [-0.188, 11.85, 0.058], [-0.055, 0.058, 11.024]], "sites_fractional": [["La", 0.7361, 0.2627, 0.2627], ["O", 0.82, 0.8094, 0.1099], ["Ti", 0.436, 0.3114, 0.1863], ["La", 0.9354, 0.9763, 0.0627], ["O", 0.6125, 0.6285, 0.5385], ["La", 0.5834, 0.5177, 0.0325], ["La", 0.9595, 0.8171, 0.5517], ["La", 0.6248, 0.8783, 0.1363], ["O", 0.1262, 0.872, 0.1222], ["La", 0.6935, 0.2021, 0.9547], ["O", 0.426, 0.7191, 0.3912], ["O", 0.9577, 0.5347, 0.2646], ["La", 0.2728, 0.309, 0.5139], ["Ti", 0.7184, 0.0042, 0.379], ["O", 0.781, 0.5788, 0.07], ["O", 0.9421, 0.2792, 0.3461], ["O", 0.4422, 0.3026, 0.6733], ["La", 0.9288, 0.4525, 0.0398], ["O", 0.7137, 0.226, 0.7384], ["O", 0.4238, 0.4015, 0.9032], ["La", 0.8143, 0.6794, 0.2627], ["O", 0.311, 0.691, 0.9812], ["La", 0.8844, 0.4274, 0.4578], ["O", 0.1259, 0.2081, 0.6148], ["O", 0.0722, 0.3822, 0.896], ["Ti", 0.1127, 0.5125, 0.2956], ["Ti", 0.0976, 0.9013, 0.2961], ["O", 0.3615, 0.1097, 0.5393], ["La", 0.0862, 0.225, 0.1876], ["La", 0.2641, 0.6614, 0.5186], ["O", 0.9395, 0.8573, 0.8831], ["La", 0.1322, 0.7823, 0.8944], ["O", 0.7164, 0.4591, 0.3277], ["La", 0.3371, 0.7594, 0.1899], ["O", 0.4248, 0.9372, 0.118], ["O", 0.0522, 0.605, 0.9277], ["Ti", 0.7719, 0.3766, 0.7396], ["La", 0.2982, 0.0517, 0.9945], ["O", 0.2563, 0.1863, 0.8268], ["La", 0.5681, 0.1449, 0.59], ["O", 0.688, 0.4461, 0.6218], ["O", 0.8687, 0.2689, 0.0973], ["O", 0.3251, 0.2009, 0.1419], ["O", 0.4686, 0.2799, 0.3424], ["O", 0.5753, 0.6299, 0.8563], ["O", 0.5813, 0.305, 0.1125], ["O", 0.8356, 0.5556, 0.7646], ["O", 0.9192, 0.3547, 0.6717], ["O", 0.2849, 0.9224, 0.8315], ["O", 0.8707, 0.6224, 0.5162], ["La", 0.0328, 0.2016, 0.8199], ["La", 0.5613, 0.8191, 0.5227], ["O", 0.8231, 0.97, 0.5108], ["La", 0.7928, 0.9711, 0.7512], ["O", 0.7333, 0.0495, 0.2158], ["O", 0.5561, 0.0073, 0.4124], ["O", 0.9918, 0.7887, 0.3423], ["O", 0.2026, 0.6377, 0.298], ["O", 0.7653, 0.7664, 0.6767], ["O", 0.7356, 0.1599, 0.4432], ["O", 0.5811, 0.9654, 0.6777], ["La", 0.9829, 0.1205, 0.4788], ["O", 0.1019, 0.9519, 0.4779], ["O", 0.6576, 0.872, 0.9211], ["O", 0.2578, 0.52, 0.7439], ["O", 0.1387, 0.4255, 0.1595], ["O", 0.7423, 0.3884, 0.9063], ["O", 0.1042, 0.7226, 0.6685], ["O", 0.4872, 0.1552, 0.8935], ["O", 0.3781, 0.4981, 0.5038], ["O", 0.0154, 0.0329, 0.2642], ["La", 0.5231, 0.5422, 0.3598], ["La", 0.3611, 0.07, 0.3316], ["O", 0.5632, 0.679, 0.1688], ["O", 0.7014, 0.8436, 0.3465], ["O", 0.4101, 0.462, 0.1688], ["La", 0.2132, 0.0215, 0.6537], ["La", 0.4705, 0.8117, 0.8392], ["La", 0.2462, 0.4975, 0.9709], ["Ti", 0.7537, 0.6169, 0.6286], ["La", 0.0515, 0.5228, 0.7274], ["O", 0.0972, 0.1094, 0.0095], ["O", 0.1957, 0.1939, 0.3618], ["O", 0.8497, 0.0903, 0.9072], ["O", 0.4142, 0.7304, 0.6575], ["La", 0.7949, 0.7159, 0.9121], ["O", 0.1128, 0.4693, 0.4586], ["O", 0.2626, 0.8962, 0.3258], ["Ti", 0.3992, 0.2636, 0.8268], ["La", 0.4683, 0.5194, 0.7021], ["O", 0.996, 0.0269, 0.6916]]}, "run_times": ["r²SCAN and HSE06 on the channel's crystal in our DFT code (8 atoms): 279 s on 16 vCPUs (AMD EPYC).", "melt, quench and vibrations of the glass with PET-MAD, 6 runs (91 atoms): 893 to 1,368 s each on 4 vCPUs (AMD EPYC, Intel Xeon).", "r²SCAN relaxation of the glass in our DFT code, 6 runs (91 atoms): 183 to 804 s each on 16 vCPUs (AMD EPYC, Intel Xeon).", "levels of the glass in our DFT code, once with HSE06 and twice with dielectric-dependent PBE0, 6 runs (91 atoms): 216 to 385 s each on 16 vCPUs (AMD EPYC).", "melt and quench of the insulator on the channel with PET-MAD, 10 runs (230 atoms): 538 to 1,530 s each on 16 vCPUs (AMD EPYC, Intel Xeon).", "r²SCAN relaxation of the stack in our DFT code, 10 runs (230 atoms): 314 to 923 s each on 16 vCPUs (AMD EPYC)."]}